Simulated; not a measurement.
{"formula": "CaPtAl4", "space_group": "Pmma", "property": "optical response and colour of a metal", "method": {"name": "r²SCAN", "program": "dft", "known_error": "In our tests on 21 metals, its reflectance near 633 nm missed the measured one by 4 percentage points in the median, but by 19 to 28 in copper, TiN and AuAl₂, and in an earlier test by 38 in VN."}, "notes": ["The spectrum is that of independent particles, without local fields or spin–orbit coupling. The free electrons' damping isn't calculated, but taken as 0.1 eV. The transitions between bands are smeared by 0.1 eV, and their lifetimes, which would smooth peaks and dips, are left out.", "A reflectance is a flat surface's at normal incidence, and the colour is that of its mirror reflection in daylight. They and ε are means over polarisations. The film is free-standing and has that mean ε, and the sunlight is AM1.5G. The sphere is far smaller than the wavelength, and a value for a range is a mean over photon energy.", "The lowest plasmon is taken as the first energy at which ε₁ rises through zero with an ε₂ under 2, or under 5 if that zero is sharp. The strongest peak of energy loss can lie far higher. Over 8 eV ε₁ often grazes zero, so the plasmon can be many eV wide, and another zero could have counted. Its energy hasn't been tested against measurement."], "structure": {"cell": {"a": 7.83, "b": 4.103, "c": 6.979}, "sites": [["Ca", "2e", 0.25, 0, 0.3842], ["Pt", "2e", 0.25, 0, 0.8027], ["Al", "2a", 0, 0, 0], ["Al", "2f", 0.25, 0.5, 0.0531], ["Al", "4j", 0.0614, 0.5, 0.6967]], "relaxed_in": "r²SCAN", "starting_structure": "a calculated one from the Alexandria database"}, "values": {"unscreened_plasma_energy_of_free_electrons_eV": 3.15, "least_unscreened_plasma_energy_over_polarisations_eV": 3.0, "polarisation_of_plasmon_and_onset": "along b", "lowest_plasmon_eV": 14.95, "interband_onset_eV": null, "reflectance_percent": {"450 nm": 62, "550 nm": 61, "633 nm": 63, "650 nm": 62}, "permittivity_at_633_nm": {"ε1": 8.5, "ε2": 44}, "interband_ε2": {"0.5 eV": 11, "0.75 eV": 12, "1 eV": 16, "1.25 eV": 23, "1.5 eV": 28, "2 eV": 42, "3 eV": 22, "5 eV": 5.3}, "colour_CIELAB": {"L*": 83, "a*": 1, "b*": -1, "C*": 2}, "sunlight_absorbed_by_an_opaque_piece_percent": 43, "daylight_through_a_10_nm_film_percent": 12, "width_of_hyperbolic_range_eV": 0.0, "absorption_of_a_small_sphere_in_water_um2_per_um3": {"400 to 700 nm": 8.7, "700 to 1350 nm": 2.4}, "mean_interband_ε2_from_800_to_2500_nm": 18}, "ground_state": {"method": "r²SCAN", "program": "dft", "energy_above_hull_meV_per_atom": 88, "magnetic_order": "none"}, "notes_on_the_results": {"notes": ["The free electrons' plasma energy is 3.15 eV (3.0 along a, 3.4 along b and 3.0 along c). The plasmon is given for light polarised along b, where the crystal conducts best. That polarisation's ε₁ first rises through zero at 0.63 eV, but with an ε₂ of 13 that is too damped to count as a plasmon. The lowest zero that is sharp, or has little loss, is the plasmon at 14.95 eV.", "Up to 8 eV, the mean ε₂ of the transitions between bands has a local peak of 44 at 1.9 eV. For light polarised along b, the ε₂ of the transitions between bands is already over 1 at 0.3 eV, the lowest energy that is looked at, so no onset is given. A clear window, in which it stays under 1 just above the plasmon, is looked for only where the plasmon lies under 5 eV.", "At 633 nm, depending on the polarisation, it reflects 67% along a, 57% along b and 64% along c, a contrast of 10 points.", "The absorption of a small sphere of it in water has no strong, clear peak between 0.5 and 5 eV, but rises to 100 μm² per μm³ by 5 eV. The sphere's plasmon needs ε₁ near −3.5 and a small ε₂.", "From 1.98 eV to 2.87 eV, ε₁ is negative for one polarisation and positive for another, and that is the widest of several such stretches. But to count as hyperbolic it has to be larger in size than ε₂ in both, and no such range is 0.05 eV wide. Within that stretch it comes nearest at 2.16 eV, where ε is −7.5 + 35i along a, 5.7 + 26i along b and 0.43 + 41i along c."]}, "run_times": {"this_property": ["r²SCAN single point with independent-particle optics (12 atoms, 270 k-points, 135-point k-mesh for the optics, 128 bands, k·p interpolation between the k-points): 3.0 min on 4 vCPUs (Intel Xeon)."]}}